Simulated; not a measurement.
{"formula": "Na2B2S5", "space_group": "Pnma", "property": "Bader charges", "method": {"name": "r²SCAN, with Bader's analysis of the density", "program": "our DFT code", "known_error": "In our tests on over 100 crystals, our DFT code's and VASP's mean charges of an element differed by 0.01 e in the median, and by about 0.3 e at most, in perchlorates, where our DFT code's match a calculation with all the electrons."}, "notes": ["Sites are numbered by element in the order of the structure's list, and are given only where an element's atoms differ by 0.05 e or more.", "A Bader charge is not an oxidation state: in a salt it's usually smaller, and in an alloy it also counts how the atoms share the space.", "Our own script averages the atoms' charges, and gives any maximum of the density on a bond between two like atoms of a non-metal or metalloid to those atoms.", "The remaining notes are on the crystal's structure and ground state.", "The gap in r²SCAN is typically 20 to 30% too narrow, by our tests."], "structure": {"cell": {"a": 12.518, "b": 7.447, "c": 8.314}, "sites": [["Na", "8d", 0.1661, 0.004, 0.0016], ["B", "4c", 0.0147, 0.25, 0.2913], ["B", "4c", 0.1227, 0.25, 0.5941], ["S", "4c", 0.1492, 0.25, 0.3775], ["S", "4c", 0.2283, 0.25, 0.7361], ["S", "4c", 0.4049, 0.25, 0.0657], ["S", "4c", 0.4845, 0.25, 0.8449], ["S", "4c", 0.4935, 0.25, 0.4193]], "relaxed_in": "r²SCAN", "starting_structure": "a measured one from the Crystallography Open Database"}, "values": {"mean_charges_e": {"Na": 0.88, "B": 1.78, "S": -1.06}, "charges_of_unlike_sites_e": {"S1": -1.3, "S2": -1.35, "S3": -0.68, "S4": -0.62, "S5": -1.36}, "mean_basin_volumes_Å3": {"Na": 10.7, "B": 4.2, "S": 32.8}}, "ground_state": {"method": "r²SCAN", "program": "our DFT code", "energy_above_hull_meV_per_atom": 0, "magnetic_order": "none"}, "run_times": {"this_property": ["Our DFT code, r²SCAN single point with Bader charges (36 atoms, 75 k-points): 27 s on 16 vCPUs (AMD EPYC)."]}}